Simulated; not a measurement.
{"title": "Selective deposition: binding and first reactions of SiH(NMe₂)₃ [tris(dimethylamino)silane] on bare W(110)", "notation": "A star marks what is bound to the surface. NMe₂ is dimethylamido.", "series": [{"series": "Selective deposition: SiH(NMe₂)₃ [tris(dimethylamino)silane] on each surface", "what_changes": "the surface"}, {"series": "Selective deposition: each precursor on bare W(110)", "what_changes": "the precursor"}], "method": {"slab": "The slab was cut from the bulk crystal, with 4 atomic layers. The lowest 2 are held at the bulk's places. For this record DFT relaxed all but the 32 held atoms of the slab's 64 (W₆₄), in a periodic cell of 10.95 by 10.95 Å at 109° (1.13 nm²) that is 27.5 Å high.", "dft": "Plane-wave PAW DFT, with a cutoff of 510 eV (around which the plane waves fade out), a 3×3 mesh of k-points centred on Γ, Gaussian smearing of 0.2 eV and a dipole correction. Each gas is one molecule in a box, at the same cutoff. Structures were converged on r²SCAN+rVV10's own forces, to 0.03 eV/Å unless a doubt says otherwise, by our optimiser, in which a learned potential only chooses the next point. Each energy is then a single point with a search for lower electronic states, magnetic ones included. The values in optB88-vdW, rev-vdW-DF2 and RPBE are such single points on r²SCAN+rVV10's structures, and not those methods' own minima or saddles. RPBE has no dispersion term, so can put a state that dispersion binds, as it does a large adsorbed molecule, far too high.", "search_for_poses": "Poses of the whole molecule were proposed by the learned potential PET-MAD-S 1.6.0 and another learned potential, from 240 starts and by brief heating. DFT relaxed 6 of the lowest. The bound state is the lowest that stayed whole, of those and of the reactions' own starts, and a lower one may exist.", "search_for_reactions": "The sorts of reaction were chosen by rule, from the molecule's groups and the face's sites. Each was searched with the potential PET-MAD (PET-MAD-S 1.6, learned from r²SCAN without spin), with D3(BJ) added, from many docked starts at a few sites of each kind and from the lowest poses, by climbing from half-made bonds and by driving them. DFT followed the likeliest paths of the likeliest sorts, going by their tops and by how firmly their products are held. A product is its own path's, and a lower one may lie at another site. A saddle has a negative curvature in DFT, and was followed down on both sides. No barrier was searched for between the gas, the bound state and a path's own start. A lower path, or another reaction altogether, may exist.", "warnings": "The optimiser's points go through the program's interface for dynamics, which can warn of a trajectory's energy whenever the search jumps to an unrelated structure. A real change of electronic state at a given structure shows against its single point, and is then listed as a doubt.", "states": "All of these are r²SCAN+rVV10's, unless a key names another method. An atom's number is its place in the cell, and a bonded neighbour is any atom within about 1.3 times the sum of the covalent radii, which at a saddle can be a mere contact. Energies count from the surface before the step, with any arriving gas far away. An imaginary wavenumber is from DFT's curvature along a direction that the optimiser's model gave, so its size is a lower limit. Where a molecule has no bound empty level, its LUMO is a state of its box. A d band's centre is taken from 10 eV below the Fermi level to 5 eV above. The dipole is the whole cell's, and is positive where its positive end is on top. Positions are those of the molecule and the atoms that hold it, with the vacuum along +z."}, "known_errors": ["This method's transition states missed our check against measurements: r²SCAN+rVV10 put 18 of 19, mostly of small molecules on silicon and metals, lower against the gas than experiments do, and was off by 0.38 eV on average (76% of their mean size, or 3.7 decades in a rate at 250 °C), and rev-vdW-DF2 by 0.30 eV (59%). A second check judged r²SCAN+rVV10's mean errors by pass marks that we fixed beforehand. Its measurements are mostly of small molecules, and its desorptions mostly of weakly bound ones, near 200 K. The 55 free-energy barriers to desorption from metals were 22% off, mostly too high, which passes, but is no better than guessing one value for all (rev-vdW-DF2 was 30% off, mostly too low, and misses). Without Au and Ag r²SCAN+rVV10's error is 32%, which would miss. The 31 on bare oxides and graphite were 18% off, which passes (rev-vdW-DF2 was 29% off, and misses). The 20 prefactors of desorption were 1.5 decades off, mostly too high, which only just passes, but is no better than guessing one value for all. The 16 free-energy barriers to a first reaction on metals were 26% off, mostly too low, which misses (rev-vdW-DF2 was 26% off, mostly too low, and misses). The 14 free-energy barriers to a layer's decomposition on metals were 51% off, mostly too high, which misses, and is no better than guessing one value for all (rev-vdW-DF2 was 50% off, and misses). The worst was four times too high, in a perfect layer that left its fragments no free site, and 3 more layers gave no value. The 10 chances that a precursor reacts at a collision were 4.2 decades off, too high in 8, which misses, and is no better than guessing one value for all (rev-vdW-DF2 was 4.0 decades off, too high in 8, and misses). About half of those references are our estimates from the dose that saturates a face, whereas the calculation is for its best site. The 12 chances that H₂ or CH₄ reacts at a collision with a metal were 1.6 decades off, too high in 12, which passes (rev-vdW-DF2 was 1.0 decades off, too high in 10, and passes). The 43 full layers' densities were 27% off, which misses. On metals the outcome was right for 42 of 43 molecules that react on heating, and 18 of 27 that leave whole, which misses. Another 5 of its slowest cases hadn't ended. No rate was checked for a precursor of Mo, Ru or Hf, on a native oxide, or for any precursor on a layer.", "In r²SCAN+rVV10, 39 bound states moved by 0.02 eV on average (1% of the binding), and by 0.2 eV at most. The tops of 34 fastest reactions moved by 0.11 eV (11% of the barrier): four were lower by 0.1 to 0.5 eV, and three were higher, the worst by 0.8 and 1.2 eV. Once a slower reaction's top fell by 0.5 eV, which made it the fastest. Both searches share their potentials and their rules for sites, so they can miss the same path.", "Outside the rates, energies are electronic ones, extrapolated to no smearing, with no zero-point, thermal or entropy terms and no spin–orbit coupling. They hold for this slab and coverage, and the slab's size wasn't varied for this case.", "The face is one ideal slab, without steps, defects or impurities other than any that its description names, and it carries one such molecule in each cell.", "These are calculated steps on ideal slabs, and no forecast of whether or where a film grows, even where the methods agree. A rule that we built on such steps called 22 of 50 published cases of selective deposition rightly (44%), where always saying “no selectivity” gets 25."], "binding": {"value": {"quantity": "adsorption energy, which is negative where it binds. With its sign turned it's the barrier to desorption, if none lies in the way of adsorption", "eV": {"r²SCAN+rVV10": -2.29, "optB88-vdW": -1.82, "rev-vdW-DF2": -1.9, "RPBE": 0.7}, "agreement": "The slab's 3 methods with dispersion agree on the sign, and span 0.47 eV, or 21% of r²SCAN+rVV10's value. RPBE, without dispersion, has the opposite sign to r²SCAN+rVV10."}, "relaxed_poses_above_the_lowest_in_r²SCAN+rVV10_eV": "0.00 (it reacted), 0.12 (it reacted), 0.21 (it reacted), 1.59, 1.66 (it reacted), 2.07. These are the relaxations' own energies, before any search for a lower magnetic state.", "held_by": "3 bonds between its N and the face's W", "shortest_distances_Å": {"its N to the face's W": 2.27}, "its_most_stretched_bond": "Si–N, by 9%", "states": {"the surface alone": {"bonded_neighbours_Å": {"W50": "10 W at 2.68 to 3.16", "W55": "10 W at 2.68 to 3.16"}, "bader_charges_e": {"W50": -0.06, "W55": -0.06}, "work_function_eV": 4.99, "d_band_centres_from_the_fermi_level_eV": {"W50": -0.2, "W55": -0.2}, "dipole_e_Å": 0.06}, "the free molecule": {"bonded_neighbours_Å": {"Si65": "H66 1.49, N68 1.71, N86 1.72, N77 1.72", "N68": "C69 1.45, C67 1.45, Si65 1.71", "N77": "C78 1.45, C76 1.45, Si65 1.72"}, "bader_charges_e": {"Si65": 3.12, "N68": -1.54, "N77": -1.54}, "homo_lumo_gap_eV": {"r²SCAN+rVV10": 4.7}}, "the bound molecule": {"bonded_neighbours_Å": {"W50": "N68 2.27, 10 W at 2.74 to 3.21", "W55": "N77 2.27, 10 W at 2.74 to 3.21", "Si65": "H66 1.54, N68 1.87, N77 1.87, N86 1.87", "N68": "C67 1.48, C69 1.48, Si65 1.87, W50 2.27", "N77": "C76 1.48, C78 1.48, Si65 1.87, W55 2.27"}, "bader_charges_e": {"W50": 0.27, "W55": 0.27, "Si65": 2.53, "N68": -1.45, "N77": -1.45, "sum over the atoms from the gas": -0.52}, "work_function_eV": 3.41, "dipole_e_Å": 1.04}}, "vibrations": {"method": "r²SCAN+rVV10, harmonic, with imaginary wavenumbers written as negative", "moving_atoms": "C6H19N3Si", "zero_point_energy_less_the_reactants_eV": 0.04, "wavenumbers_per_cm": [3142, 3139, 3137, 3103, 3103, 3100, 3054, 3054, 3031, 3028, 3006, 3004, 2968, 2967, 2960, 2955, 2947, 2941, 1907, 1514, 1496, 1491, 1482, 1472, 1471, 1460, 1457, 1450, 1446, 1443, 1439, 1434, 1428, 1426, 1403, 1402, 1392, 1207, 1202, 1201, 1166, 1161, 1155, 1100, 1098, 1098, 1096, 1090, 1088, 1012, 1009, 1003, 959, 938, 903, 895, 892, 622, 618, 607, 550, 494, 487, 440, 429, 407, 339, 336, 285, 277, 257, 251, 250, 237, 211, 210, 207, 192, 175, 172, 171, 151, 135, 133, 82, 78, 9]}, "positions_Å": "W50 2.72 7.72 12.79; W51 1.82 10.33 12.76; W55 4.58 10.34 12.80; Si65 3.01 9.49 15.14; H66 2.99 9.50 16.68; C67 3.90 6.88 15.72; N68 2.81 7.64 15.06; C69 1.59 7.14 15.74; H70 3.97 7.15 16.78; H71 4.86 7.05 15.23; H72 3.69 5.81 15.62; H73 0.69 7.47 15.23; H74 1.57 7.47 16.79; H75 1.60 6.05 15.69; C76 5.76 9.48 15.71; N77 4.70 10.28 15.06; C78 4.77 11.59 15.75; H79 5.53 9.33 16.77; H80 6.71 10.03 15.62; H81 5.92 8.53 15.21; H82 5.81 11.94 15.71; H83 4.46 11.49 16.80; H84 4.18 12.34 15.25; C85 0.26 10.03 15.62; N86 1.49 10.57 15.01; C87 1.61 11.91 15.61; H88 -0.04 9.09 15.16; H89 -0.55 10.75 15.45; H90 0.39 9.89 16.70; H91 1.77 11.83 16.70; H92 2.40 12.49 15.16; H93 0.67 12.45 15.43"}, "reactions": [{"sort": "scission of its Si–H bond", "equation": "SiH(NMe₂)₃ → Si(NMe₂)₃* + H*", "reacting_bonds": {"where_the_path's_search_began": "with only the ligand brought to a W atom bonded to ten W", "bonds_to_break": ["Si65–H66"], "pairs_that_the_search_drew_together": ["H66–W64"]}, "outcome": "No barrier was found along this path. DFT followed it downhill to the reacted state. It starts 0.32 eV below the reactants apart, with the gas's nearest atom 3.4 Å from one of the surface's.", "values": [{"quantity": "reaction energy with all the products on the surface, from the reactants apart", "eV": {"r²SCAN+rVV10": -3.76, "optB88-vdW": -3.15, "rev-vdW-DF2": -3.26, "RPBE": -0.99}, "agreement": "The slab's 3 methods with dispersion agree on the sign, and span 0.61 eV, or 16% of r²SCAN+rVV10's value. RPBE, without dispersion, has the same sign as r²SCAN+rVV10."}], "states": [{"state": "the path's start", "is": "no minimum, but the point from which DFT's free relaxation began, as the potential's search placed it", "energy_eV": -0.32, "lengths_Å": {"Si65–H66": 1.49, "H66–W64": 3.4}}, {"state": "the path's end", "is": "a minimum", "energy_eV": -3.76, "lengths_Å": {"Si65–H66": 3.08, "H66–W64": 2.01}, "bonded_neighbours_Å": {"W64": "H66 2.01, Si65 2.55, 10 W at 2.73 to 3.17", "Si65": "N86 1.73, N77 1.86, N68 1.87, W64 2.55, W61 2.78", "H66": "W60 1.93, W64 2.01, W59 2.02"}, "bader_charges_e": {"W64": 0.14, "Si65": 1.96, "H66": -0.49, "sum over the atoms from the gas": -0.89}, "work_function_eV": 3.5, "dipole_e_Å": 0.99, "other_bonds_since_the_reactants": "W49–N77, W59–H66, W60–H66, W61–Si65, W61–N68 and W64–Si65 formed"}], "positions_Å": {"the path's end": "W49 3.67 5.17 12.76; W59 0.03 -0.01 12.64; W60 -0.95 2.58 12.63; W61 0.87 5.18 12.76; W64 1.84 2.59 12.73; Si65 2.11 3.91 14.89; H66 0.35 1.67 13.72; C67 -0.48 4.46 15.59; N68 0.72 5.14 15.05; C69 0.74 6.47 15.68; H70 -0.46 4.49 16.68; H71 -0.53 3.42 15.27; H72 -1.38 4.99 15.24; H73 1.48 7.12 15.24; H74 0.89 6.40 16.77; H75 -0.24 6.94 15.51; C76 3.88 6.11 15.80; N77 3.70 4.86 15.03; C78 4.72 3.92 15.57; H79 3.30 6.92 15.38; H80 4.93 6.40 15.75; H81 3.61 5.96 16.86; H82 4.62 2.92 15.13; H83 4.59 3.81 16.65; H84 5.72 4.29 15.35; C85 1.94 3.60 17.66; N86 2.00 2.98 16.35; C87 2.10 1.54 16.44; H88 1.87 4.69 17.58; H89 2.84 3.37 18.26; H90 1.07 3.25 18.23; H91 1.21 1.12 16.94; H92 2.17 1.10 15.45; H93 2.99 1.23 17.01"}}, {"sort": "scission of its Si–NMe₂ bond", "equation": "SiH(NMe₂)₃ → SiH(NMe₂)₂* + NMe₂*", "reacting_bonds": {"where_the_path's_search_began": "with only the ligand brought to a W atom bonded to ten W", "bonds_to_break": ["Si65–N68"], "pairs_that_the_search_drew_together": ["N68–W50"]}, "outcome": "One saddle was found on the path.", "values": [{"quantity": "barrier, from the bound molecule to the highest saddle", "eV": {"r²SCAN+rVV10": 0.2, "optB88-vdW": 0.2, "rev-vdW-DF2": 0.17, "RPBE": 0.16}, "agreement": "The slab's 3 methods with dispersion span 0.03 eV, or 15% of r²SCAN+rVV10's value."}, {"quantity": "energy of the highest saddle, from the reactants apart", "eV": {"r²SCAN+rVV10": -2.09, "optB88-vdW": -1.62, "rev-vdW-DF2": -1.73, "RPBE": 0.86}, "agreement": "The slab's 3 methods with dispersion agree on the sign, and span 0.47 eV, or 22% of r²SCAN+rVV10's value. RPBE, without dispersion, has the opposite sign to r²SCAN+rVV10."}, {"quantity": "reaction energy with all the products on the surface, from the reactants apart", "eV": {"r²SCAN+rVV10": -3.45, "optB88-vdW": -2.86, "rev-vdW-DF2": -2.99, "RPBE": -0.42}, "agreement": "The slab's 3 methods with dispersion agree on the sign, and span 0.59 eV, or 17% of r²SCAN+rVV10's value. RPBE, without dispersion, has the same sign as r²SCAN+rVV10."}], "states": [{"state": "the saddle", "is": "a saddle", "energy_eV": -2.09, "lengths_Å": {"Si65–N68": 2.25, "N68–W50": 2.16}, "imaginary_wavenumber_per_cm": 240, "bonded_neighbours_Å": {"W50": "N68 2.16, 10 W at 2.73 to 3.24", "Si65": "H66 1.51, N77 1.86, N86 1.88, N68 2.25, W51 2.64", "N68": "C67 1.46, C69 1.47, W50 2.16, Si65 2.25"}, "bader_charges_e": {"W50": 0.36, "Si65": 2.04, "N68": -1.25, "sum over the atoms from the gas": -0.8}, "work_function_eV": 3.41, "dipole_e_Å": 1.04, "other_bonds_since_the_reactants": "W51–Si65, W51–N86 and W55–N77 formed"}, {"state": "the path's end", "is": "a minimum", "energy_eV": -3.45, "lengths_Å": {"Si65–N68": 3.29, "N68–W50": 2.36}, "bonded_neighbours_Å": {"W50": "N68 2.36, Si65 2.67, 10 W at 2.70 to 3.24", "Si65": "H66 1.50, N77 1.82, N86 1.84, W51 2.58, W50 2.67, W55 2.72", "N68": "C69 1.47, C67 1.47, W49 2.13, W50 2.36"}, "bader_charges_e": {"W50": 0.26, "Si65": 1.79, "N68": -1.18, "sum over the atoms from the gas": -1.03}, "work_function_eV": 3.31, "dipole_e_Å": 1.11, "other_bonds_since_the_reactants": "W49–N68, W50–Si65, W51–Si65, W51–N86, W55–Si65 and W55–N77 formed"}]}], "other_sorts_that_were_searched": [{"sort": "scission of one of its C–H bonds", "equation": "SiH(NMe₂)₃ → C₆H₁₈N₃Si* + H*, by C–H scission", "outcome": "The potential ranked it behind those above, so DFT didn't follow it."}], "rates": {"about": "Rates are by transition-state theory, from each named method's energies on r²SCAN+rVV10's structures, with a value for each temperature. The spread is the range of the methods' logarithms. rev-vdW-DF2 and optB88-vdW are close kin, so their agreement shows little. Gases are ideal, with their translation, rigid rotation, symmetry number and spin. Calculated vibrations are r²SCAN+rVV10's harmonic ones, of the whole molecule and of the surface's light atoms that it engages. A small imaginary one counts as real, and any under 50 cm⁻¹ is raised to that. Estimated vibrations come from a rule of ours, which turns a gas's rigid motions into soft vibrations and is fitted to calculated ones, so their prefactors are only typical ones. On 919 calculated states, most of them outside that fit, it misses the free energy's thermal part by 12% on average (about 13-fold in a rate at 280 °C), and by far more with bulky ligands, so it's shifted to match a like calculated state where there is one. Every site is taken to cover 0.2 nm², to match the calculated one, to ignore its neighbours and to trap each molecule that strikes it while it's empty. Desorption follows from that by detailed balance. “At once” marks a constant over kT/h, about 10¹³ s⁻¹, where this theory fails and no spread is given. A reaction's rate is how fast an unreacted site is converted for good, if that were its only reaction. A product can fall back until its by-product leaves, or until a further step uses it up, which is assumed to take a second. Only the time that a site spends unreacted is counted, so a rate can exceed that step's. A reaction with no barrier, whose product lies below the bound molecule, is taken straight from the gas, with no wait as that molecule, so its rate is an upper limit. An H atom that splits off an arriving molecule on a metal is assumed not to return. The rate includes the wait for a molecule, so it can't exceed the collisions, and methods that all reach that limit may still differ on the barrier. Tunnelling, other conformers and a weakly bound molecule's free gliding are left out, so the spread isn't the whole error. These are single steps on an ideal face, and not rates of growth.", "celsius": [150, 250, 350, 450], "gas_pressure_Pa": 10, "log10_collisions_with_a_site_per_second": [4.3, 4.3, 4.2, 4.2], "the_whole_molecule": {"vibrations": "calculated", "entropy_of_adsorption_J_per_mol_K_at_250_C_and_1_bar": -261, "desorption": {"log10_prefactor_per_second_at_250_C": 21.7, "arrhenius_activation_energy_eV_at_250_C": {"r²SCAN+rVV10": 2.23, "rev-vdW-DF2": 1.84, "optB88-vdW": 1.75}, "log10_rate_constant_per_second": {"r²SCAN+rVV10": [-4.9, 0.2, 3.6, 6.1], "rev-vdW-DF2": [-0.2, 4.0, 6.8, 8.8], "optB88-vdW": [0.7, 4.8, 7.4, 9.4], "spread": [5.6, 4.6, 3.8, 3.3]}}, "log10_share_of_sites_taken_if_it_did_not_react": {"r²SCAN+rVV10": [0.0, 0.0, -0.1, -1.9], "rev-vdW-DF2": [0.0, -0.2, -2.6, -4.6], "optB88-vdW": [0.0, -0.6, -3.2, -5.2], "spread": [0.0, 0.6, 3.1, 3.3]}}, "reactions": [{"equation": "SiH(NMe₂)₃ → Si(NMe₂)₃* + H*", "note": "No barrier was found on the path to its product, so its rate is an upper limit.", "vibrations": "calculated", "log10_chance_that_a_colliding_molecule_reacts_before_it_leaves": {"r²SCAN+rVV10": [0.0, 0.0, 0.0, 0.0], "rev-vdW-DF2": [0.0, 0.0, 0.0, 0.0], "optB88-vdW": [0.0, 0.0, 0.0, 0.0], "spread": [0.0, 0.0, 0.0, 0.0]}, "log10_rate_per_site_per_second_if_it_were_the_only_reaction": {"r²SCAN+rVV10": [4.3, 4.3, 4.2, 4.2], "rev-vdW-DF2": [4.3, 4.3, 4.2, 4.2], "optB88-vdW": [4.3, 4.3, 4.2, 4.2], "spread": [0.0, 0.0, 0.0, 0.0]}}, {"equation": "SiH(NMe₂)₃ → SiH(NMe₂)₂* + NMe₂*", "vibrations": "calculated and estimated", "over_its_transition_state_from_the_bound_molecule": {"log10_prefactor_per_second_at_250_C": 13.6, "log10_rate_constant_per_second": {"r²SCAN+rVV10": [10.7, 11.3, 11.7, 12.0], "rev-vdW-DF2": [11.1, 11.6, 11.9, 12.2], "optB88-vdW": [10.7, 11.3, 11.6, 11.9], "spread": [0.4, 0.3, 0.3, 0.3]}}, "log10_rate_per_site_per_second_if_it_were_the_only_reaction": {"r²SCAN+rVV10": [4.3, 4.3, 4.2, 4.2], "rev-vdW-DF2": [4.3, 4.3, 4.2, 3.5], "optB88-vdW": [4.3, 4.3, 4.2, 2.7], "spread": [0.0, 0.0, 0.0, 1.5]}}]}, "run_times": ["placing of the adsorbate's starts, by geometry alone: 5 s on 4 vCPUs (AMD EPYC).", "relaxations with a learned potential, and not DFT, 2 runs (93 atoms): 1 to 52 s each on one shared H100.", "anneals by molecular dynamics, and relaxations with a learned potential, and not DFT, 3 runs (93 atoms): 29 to 50 s each on one shared H100.", "search for poses with the learned potential PET-MAD-S 1.6.0 and D3 (93 atoms): 1,479 s on 16 vCPUs (AMD EPYC).", "r²SCAN+rVV10 relaxation, with the learned potential PET-MAD choosing the steps, 8 runs (64 to 93 atoms): 89 to 1,236 s each on 16 vCPUs (AMD EPYC, Intel Xeon).", "r²SCAN+rVV10 single point, with a search for lower electronic states, 8 runs (64 to 93 atoms): 486 to 1,560 s each on 16 vCPUs (AMD EPYC, Intel Xeon).", "r²SCAN+rVV10 relaxation of a molecule in the DFT code, with the learned potential PET-MAD choosing the steps (29 atoms): 29 s on 8 vCPUs (AMD EPYC).", "r²SCAN+rVV10 single point of a molecule in the DFT code, with a search for lower electronic states (29 atoms): 38 s on 8 vCPUs (AMD EPYC).", "search for the step's paths with the learned potential PET-MAD and D3(BJ), 3 runs (93 atoms): 3,084 to 3,450 s each on 16 vCPUs (AMD EPYC).", "r²SCAN+rVV10 search for saddles and their ends in the DFT code, with the learned potential PET-MAD choosing the steps, 2 runs (93 atoms): 571 to 1,020 s each on 32 vCPUs (AMD EPYC).", "rev-vdW-DF2 single point of a molecule in the DFT code, with a search for lower electronic states (29 atoms): 69 s on 8 vCPUs (Intel Xeon).", "optB88-vdW single point of a molecule in the DFT code, with a search for lower electronic states (29 atoms): 75 s on 8 vCPUs (Intel Xeon).", "RPBE single point of a molecule in the DFT code, with a search for lower electronic states (29 atoms): 39 s on 8 vCPUs (Intel Xeon).", "rev-vdW-DF2 single point, with a search for lower electronic states, 3 runs (64 to 93 atoms): 253 to 1,070 s each on 16 vCPUs (AMD EPYC, Intel Xeon).", "optB88-vdW single point, with a search for lower electronic states, 3 runs (64 to 93 atoms): 310 to 776 s each on 16 vCPUs (AMD EPYC, Intel Xeon).", "RPBE single point, with a search for lower electronic states, 3 runs (64 to 93 atoms): 242 to 565 s each on 16 vCPUs (AMD EPYC, Intel Xeon).", "rev-vdW-DF2 single points on 3 structures in the DFT code, with a search for lower electronic states (93 atoms): 2,811 s on 16 vCPUs (Intel Xeon).", "optB88-vdW single points on 3 structures in the DFT code, with a search for lower electronic states (93 atoms): 1,065 s on 16 vCPUs (AMD EPYC).", "RPBE single points on 3 structures in the DFT code, with a search for lower electronic states (93 atoms): 1,120 s on 16 vCPUs (AMD EPYC).", "r²SCAN+rVV10 force constants by finite differences in the DFT code, 6 runs (93 atoms): 2,933 to 9,075 s each on 16 vCPUs (AMD EPYC, Intel Xeon).", "r²SCAN+rVV10 force constants by finite differences in the DFT code (29 atoms): 1,617 s on 8 vCPUs (AMD EPYC)."]}